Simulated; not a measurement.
{"formula": "LiMgAuSn", "space_group": "F-43m", "property": "Seebeck coefficient against doping and temperature", "of": {"carriers": "holes"}, "method": {"name": "Boltzmann equation at a constant relaxation time, on r²SCAN's bands with spin–orbit coupling", "program": "The DFT code and BoltzTraP2 26.3.1", "known_error": "In our tests on six undoped semimetals at 300 K, it had the wrong sign in four, and missed the measured coefficients by 9 to 177 μV/K. In later tests with the DFT code on ScAs and WSi₂, whose bands overlap by over 1 eV, it had the right signs, and missed their small coefficients by up to 7 μV/K. Our only test on a doped crystal whose bands overlap by over 0.1 eV in r²SCAN was Cu₃SbSe₄, which is really a semiconductor, and there it missed measured coefficients by up to 340 μV/K."}, "notes": ["Each mass is that of one parabolic band with as many holes and the same conductivity or Seebeck coefficient. Those are of the holes alone, and count the undoped crystal's own among them.", "While one sign of carrier conducts, the coefficient depends on how the relaxation time changes with energy, and not on its length. The second set of values has scattering in proportion to the density of states, which in doped crystals missed measurements by more, nearly always falling short, and sometimes had the wrong sign. Among undoped semimetals it had the measured sign in CoSi, NbP, NbAs, TaAs and ScAs, but on r²SCAN's bands not in Fe₂VAl.", "Doping only moves the Fermi level in the static crystal's bands, which is crude at 10²¹ per cm³. Phonon drag and polarons are left out, and whether the crystal can be so doped or so heated isn't calculated."], "caution": "Some of these results are doubtful; see the notes after them.", "structure": {"cell": {"a": 6.626}, "sites": [["Li", "4a", 0, 0, 0], ["Mg", "4c", 0.25, 0.25, 0.25], ["Au", "4b", 0.5, 0.5, 0.5], ["Sn", "4d", 0.75, 0.75, 0.75]], "relaxed_in": "r²SCAN", "starting_structure": "a calculated one from the Materials Project"}, "values": {"net_doping_per_cm3": [1e+18, 1e+19, 1e+20, 1e+21], "seebeck_coefficient_microvolt_per_K": {"300 K": [0, 0, 0, 1], "600 K": [-1, -1, -1, 3], "900 K": [-2, -2, -2, 6]}, "seebeck_coefficient_with_scattering_by_density_of_states_microvolt_per_K": {"300 K": [5, 5, 5, 6], "600 K": [12, 12, 12, 15], "900 K": [21, 21, 21, 25]}, "conductivity_over_relaxation_time_1e18_per_ohm_m_s": {"300 K": [260, 260, 260, 260], "600 K": [260, 260, 260, 260], "900 K": [270, 270, 260, 270]}, "undoped_seebeck_coefficient_microvolt_per_K": {"300 K": 0, "600 K": -1, "900 K": -2}, "undoped_seebeck_coefficient_with_scattering_by_density_of_states_microvolt_per_K": {"300 K": 5, "600 K": 12, "900 K": 21}, "undoped_conductivity_over_relaxation_time_1e18_per_ohm_m_s": {"300 K": 260, "600 K": 260, "900 K": 270}, "undoped_carriers_of_each_sign_per_cm3": {"300 K": 1e+21, "600 K": 1e+21, "900 K": 1.1e+21}, "fermi_level_below_the_valence_band_top_eV": {"300 K": [0.95, 0.95, 0.97, 1.1], "600 K": [0.96, 0.96, 0.97, 1.1], "900 K": [0.96, 0.96, 0.97, 1.11]}, "conductivity_mass_in_electron_masses": {"300 K": [0.16, 0.16, 0.16, 0.18], "600 K": [0.16, 0.16, 0.16, 0.19], "900 K": [0.16, 0.16, 0.16, 0.19]}, "seebeck_mass_in_electron_masses": {"300 K": [0.35, 0.35, 0.35, 0.38], "600 K": [0.36, 0.36, 0.36, 0.39], "900 K": [0.38, 0.38, 0.38, 0.41]}, "highest_power_factor_over_relaxation_time_1e10_W_per_m_K2_s": {"300 K": 0.036, "600 K": 0.28, "900 K": 0.91}, "doping_at_that_power_factor_per_cm3": {"300 K": 1e+21, "600 K": 1e+21, "900 K": 1e+21}, "seebeck_coefficient_at_that_power_factor_microvolt_per_K": {"300 K": 1, "600 K": 3, "900 K": 6}, "overlap_of_these_bands_eV": 1.35}, "ground_state": {"method": "r²SCAN", "program": "dft", "energy_above_hull_meV_per_atom": 72, "magnetic_order": "none"}, "notes_on_the_results": {"notes": ["The undoped crystal's own electrons and holes change the coefficient by 10 μV/K or more up to 10²⁰ per cm³ at 300 K, up to 10²¹ at 600 K and up to 10²¹ at 900 K, and the second set's often at heavier doping and lower temperature too. Those values, of which some even have their sign reversed, hang on the overlap, and on giving electrons and holes the same relaxation time. r²SCAN can close a real gap. HSE06 gives these bands no gap.", "The bands have an overlap of 1.35 eV, against an overlap of 1.46 eV without spin–orbit coupling. A narrow gap or an overlap can change much with the method, and these results with it.", "Within 0.3 eV of their top, the valence bands have maxima at Γ (one valley) and at a point near k = (0.21, 0.21, 0.01) (12 valleys, in one spin–orbit branch, 0.29 eV lower). Here k is in the reciprocal axes of the conventional cell. Valleys with a barrier of under 15 meV between them count as one. Where the coupling parts the spins, a valley that is named for a point may lie beside it.", "BoltzTraP2 interpolated the bands from 641 k-points that symmetry leaves distinct, and misses further points in and around the overlap by about 5 meV.", "If the real crystal has a gap, even HSE06 may leave it too narrow or closed, since the structure was relaxed without one, which can move the bonds that set it.", "The undoped values hang on the overlap, and the coefficient above all on the assumption that electrons and holes have the same relaxation time. At 600 and 900 K the two sets disagree even in its sign, so the bands alone don't settle it.", "The highest power factor is sought among the dopings of 10¹⁷ to 10²¹ per cm³ that give the coefficient the carriers' own sign, and leave the Fermi level within 0.5 eV of the overlap. At 300, 600 and 900 K it is still rising at one of those limits. At 300, 600 and 900 K its coefficient is under 100 μV/K in size, so the carriers' own conduction of heat would leave a poor thermoelectric."]}, "run_times": {"this_property": ["r²SCAN+SOC single point with band energies (4 atoms, 9×9×9 k-mesh, bands at 29 k-points): 21 s on 4 vCPUs (Intel Xeon).", "r²SCAN+SOC single point with band energies, 3 runs (4 atoms, 9×9×9 k-mesh): from 10 s (bands at 148 k-points) to 16 s (bands at 248 k-points) on 16 vCPUs, summing to 39 s.", "BoltzTraP2, band interpolation and Boltzmann transport (4 atoms, 14 bands, 641 irreducible k-points): 33 s on 4 vCPUs (AMD EPYC).", "BoltzTraP2, band interpolation and search for valleys (4 atoms, 14 bands, 641 irreducible k-points): 28 s on 4 vCPUs (AMD EPYC).", "Together these used 16 vCPU-minutes."]}}